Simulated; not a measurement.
{"formula": "Sc8As4Se3", "space_group": "C2/m", "property": "plasma frequency and Fermi velocity", "method": {"name": "r²SCAN", "program": "The DFT code and BoltzTraP2 26.3.1", "known_error": "In our tests on 28 metals, its plasma frequencies missed the measured ones by 13% in the median and were mostly too high, most of all in the magnets Fe and FeSn, at 1.7 and 2.6 times the measured."}, "notes": ["BoltzTraP2 interpolated the bands from 476 irreducible k-points. The sums over the Fermi surface are at 300 K, without spin–orbit coupling. The plasma frequency is Drude's, unscreened. All electrons are taken to have one mean free path λ, which isn't calculated. Correlations that make electrons heavier are left out."], "structure": {"cell": {"a": 10.84, "b": 10.855, "c": 7.668, "beta": 134.85}, "sites": [["Sc", "4g", 0, 0.2464, 0], ["Sc", "4h", 0, 0.2551, 0.5], ["Sc", "4i", 0.2474, 0, 0.4881], ["Sc", "4i", 0.2515, 0, 0.0056], ["As", "2a", 0, 0, 0], ["As", "2d", 0, 0.5, 0.5], ["As", "4e", 0.25, 0.25, 0], ["Se", "2c", 0, 0, 0.5], ["Se", "4f", 0.25, 0.25, 0.5]], "relaxed_in": "r²SCAN", "starting_structure": "a calculated one from the Alexandria database"}, "values": {"plasma_frequency_eV": 2.78, "rms_fermi_velocity_1e5_m_per_s": 3.58, "resistivity_times_mean_free_path_1e-16_ohm_m2": 25.4, "lowest_plasma_frequency_eV": 2.6, "highest_plasma_frequency_eV": 2.92, "resistivity_times_mean_free_path_along_best_axis_1e-16_ohm_m2": 22.9, "resistivity_times_mean_free_path_along_worst_axis_1e-16_ohm_m2": 28.5}, "ground_state": {"method": "r²SCAN", "program": "dft", "energy_above_hull_meV_per_atom": 52, "magnetic_order": "none"}, "notes_on_the_results": {"notes": ["The plasma frequency is 2.92 eV at 10° from a, 2.80 along b and 2.60 at 10° from the normal to the ab plane, with a root mean square of 2.78. On their own k-mesh, these sums have 0.49 states per eV and atom at the Fermi level.", "The resistivity times λ is 22.9 × 10⁻¹⁶ Ω m² at 6° from a, 25.5 along b and 28.5 at 6° from the normal to the ab plane, with a harmonic mean of 25.4."]}, "run_times": {"this_property": ["r²SCAN single point with band energies, 5 runs (15 atoms, 5×5×5 k-mesh): from 23 s (bands at 68 k-points) to 39 s (bands at 476 k-points) on 16 vCPUs (AMD EPYC), summing to 2.4 min.", "BoltzTraP2, band interpolation and Boltzmann transport, 3 runs (15 atoms, 6 bands): from 3 s (68 irreducible k-points) to 3 s (476 irreducible k-points) on 4 vCPUs (AMD EPYC), summing to 9 s.", "Together these used 39 vCPU-minutes."]}}